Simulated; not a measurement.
{"formula": "Mg2In3TiS8", "space_group": "R-3m", "property": "magnetic ordering temperature, exchange couplings and magnons", "method": {"name": "r²SCAN fit to collinear orders' energies, with a classical Monte Carlo", "program": "The DFT code and UppASD 6.0.2", "known_error": "On insulators in our tests, it came within a quarter of the measured ordering temperature for 8 of 17, and was mostly too high."}, "notes": ["These values belong to the calculated collinear order, which may well not be the real one, and another order would have others.", "The couplings are from the energies of collinear orders, with the relaxed crystal held. 6 runs were made, in cells of up to 28 atoms. The k-meshes have 32 to 36 points.", "The Curie–Weiss temperature is much rougher than an ordering temperature, and can have the wrong sign where couplings compete.", "A coupling's neighbours are the number of such pairs that an atom of its first site has, on average.", "With the same couplings, quantum spins S would have mean-field and Curie–Weiss temperatures (S + 1)/S times as large as these classical ones.", "The remaining notes are on the crystal's structure and ground state.", "r²SCAN can choose the wrong magnetic order, or give one to a crystal that really has none."], "caution": "The crystal's structure or ground state is in some doubt; see the notes after the results.", "values": {"curie_temperature_K": 7.5, "mean_field_temperature_K": 11, "curie_weiss_temperature_K": 11, "model_keeps_the_order": true, "magnon_bandwidth_meV": 12, "spin_wave_stiffness_meV_Å2": 39, "exchange_stiffness_pJ_per_m": 0.05, "mean_spins_with_what_they_induce_μB": {"Ti": 1.0}, "chief_couplings": [{"pair": "Ti–Ti", "distance_Å": 7.54, "neighbours": 6, "J_meV": 0.51}, {"pair": "Ti–Ti", "distance_Å": 7.61, "neighbours": 6, "J_meV": -0.04}]}, "structure": {"cell": {"a": 7.609, "c": 18.368}, "sites": [["Mg", "6c", 0, 0, 0.3759], ["In", "9d", 0.5, 0, 0.5], ["Ti", "3a", 0, 0, 0], ["S", "6c", 0, 0, 0.2423], ["S", "18h", 0.1546, 0.8454, 0.0815]], "relaxed_in": "r²SCAN", "starting_structure": "a calculated one from the Materials Project"}, "ground_state": {"method": "r²SCAN", "program": "dft", "energy_above_hull_meV_per_atom": 33, "magnetic_order": "ferromagnetic", "kind_of_order_is_decided_in_this_method": false}, "notes_on_the_results": {"notes": ["They are fitted to E = −Σ J e·e over pairs of unit vectors, so a positive J favours parallel spins. There are 2 couplings, out to 7.6 Å, which take in those of longer bonds. The fit misses the energies by 0.02 meV per spin, where those energies span 3.0 meV per spin.", "All of one atom's couplings add up to: Ti +2.80 meV.", "In the model this order is stable against every small turn, so no spiral, canting or other order lies lower.", "The magnons are from linear spin-wave theory without anisotropy. Their stiffness is the geometric mean of three principal values that run from 23 to 110 meV Å².", "The remaining notes are on the crystal's structure and ground state.", "The magnetic order is undecided, since the lowest states are too close to rank with confidence.", "The gap depends on the order: in r²SCAN and on the same k-points, another state, with opposed spins and no net moment, has a gap that is 0.06 eV wider.", "Without a U, the gap in r²SCAN of a compound with moments on an open d shell can be several times too narrow."]}, "run_times": {"this_property": ["r²SCAN single point, 6 runs (28 atoms, spin-polarised): from 10 s (32 k-points) to 28 s (36 k-points) on 16 vCPUs (AMD EPYC), summing to 96 s.", "UppASD, classical Heisenberg Monte Carlo temperature scan with the model's ground state and spin waves (1 spin and 6 couplings per cell, supercells of some thousands of spins): 30 s on 16 vCPUs (AMD EPYC).", "Together these used 34 vCPU-minutes."]}}